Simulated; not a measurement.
{"formula": "CaBi2O4", "space_group": "C2/m", "property": "point defect", "of": {"defect": "interstitial O"}, "method": {"name": "HSE06 supercell at one k-point, with the atoms held where r²SCAN left them after a search in PBEsol, and corrected for its size", "program": "VASP 6.6.1, with our DFT code for the band gap and the permittivities, and pydefect 0.10.1 for the correction"}, "notes": ["Charges from +2 to −2 were calculated, in a supercell of 56 atoms whose images lie 9.7 Å apart. There, at one mean-value k-point, away from Γ, VASP relaxed 16 defect structures with PBEsol, and then, with r²SCAN, the best at each charge that the defect held. A relaxation stops, often at its first step in the second functional, once it is predicted to gain under 4 meV more in the first or 8 meV in the second, and that gain is counted. One that runs out of steps may have up to 50 meV left. The size correction (after Kumagai and Oba) uses a static permittivity of 7 to 43 by axis.", "Each charge's spin was chosen at a k-point that splits degenerate levels, and in PBEsol unless another came close there, so a higher one may be the true one. Only its likeliest places were calculated, so a lower one may have been missed. Only the nearest neighbours are listed, so longer bonds may be left out."], "caution": "Some of these results are doubtful; see the notes after them.", "structure": {"cell": {"a": 11.241, "b": 3.519, "c": 6.653, "beta": 112.82}, "sites": [["Ca", "2a", 0, 0, 0], ["Bi", "4i", 0.2131, 0, 0.7294], ["O", "4i", 0.1831, 0, 0.3236], ["O", "4i", 0.368, 0, 0.0434]], "relaxed_in": "r²SCAN", "starting_structure": "a calculated one from the Alexandria database"}, "values": {"host_band_gap_eV": 2.91, "stable_charges": [2, 0, -1, -2], "transition_levels": [{"charges": "+2/0", "above_valence_band_eV": 0.93, "below_conduction_band_eV": 1.98}, {"charges": "0/-1", "above_valence_band_eV": 1.28, "below_conduction_band_eV": 1.63}, {"charges": "-1/-2", "above_valence_band_eV": 1.47, "below_conduction_band_eV": 1.44}]}, "ground_state": {"method": "r²SCAN", "program": "our DFT code", "energy_above_hull_meV_per_atom": 27, "magnetic_order": "none"}, "notes_on_the_results": {"notes": ["VASP then ran HSE06 on six of the defect's structures and on the perfect cell, with the atoms held. Those are the states that were stable in r²SCAN or might become so, and the hybrid hasn't tested any other charge. The valence-band top is the perfect cell's highest level, moved by r²SCAN's step from its k-point to the true top, and the gap of 2.9 eV is HSE06's by our DFT code. These values leave out spin–orbit coupling, which narrows the ground state's gap by 0.07 eV.", "As the Fermi level rises through the gap, the defect's charge goes from +2 to 0, then −1, then −2. (+2/0) lies 0.93 eV above the valence-band top and 1.98 eV below the conduction-band bottom. It takes more than one electron at once (negative U), and there the charge +1 lies 0.14 eV higher. (0/−1) lies 1.28 eV above the valence-band top and 1.63 eV below the conduction-band bottom. (−1/−2) lies 1.47 eV above the valence-band top and 1.44 eV below the conduction-band bottom.", "Counting from the valence-band top, the study from r²SCAN's energies, in the same gap, has (+2/0) at 0.74 eV; (0/−1) at 1.38 eV; (−1/−2) at 1.49 eV.", "At a charge of −2, it has 2 Bi at 2.21 Å and 1 Ca at 2.51 Å. At a charge of −1, with one unpaired electron and 39% of the atoms' spin on one O, it has 2 Bi at 2.24 Å and 2 Ca at 2.93 to 3.00 Å. At a charge of 0, it has 2 Bi at 2.22 Å. At a charge of +2, it has 1 O at 1.47 Å.", "At a charge of +1, HSE06 leaves a force of 1.7 eV/Å, net of any in the perfect cell, on an atom of a localised state that misses being stable by 0.14 eV, so that state might gain up to some tenths of an eV by relaxing.", "The charge −1 is stable by only 0.09 eV, which is within this method's error, so it may not be stable at all. In such a compound of Bi, HSE06's gap may be too wide as well as too narrow, and the levels' depths err with it.", "The remaining notes are on the crystal's structure and ground state.", "The crystal lies 27 meV per atom above another structure of this formula, one from the Materials Project in space group C2/c.", "Without spin–orbit coupling, a wide gap in r²SCAN of an oxide of Bi is typically within about 10% of the measured edge of absorption."], "on_the_method": {"known_error": "This sort of defect wasn't checked systematically, but donors' levels deeper than 0.1 eV were 0.3 eV from measured ones on average, and anion vacancies' 0.5 eV."}}, "run_times": {"this_property": ["Our DFT code, r²SCAN single point (7 atoms, 80 k-points): 6 s on 4 vCPUs (AMD EPYC).", "Our DFT code, HSE06 single point with band energies (7 atoms, 80 k-points, bands at 2 k-points): 36 s on 16 vCPUs (AMD EPYC).", "Our DFT code, r²SCAN single point with band energies (7 atoms, 225 k-points, bands at 4 k-points): 9 s on 4 vCPUs (AMD EPYC).", "Our DFT code, r²SCAN DFPT Γ-point phonons, permittivity and Born charges with their ground state (7 atoms, 120 k-points, further k-points of its own for the field's response): 20 s on 16 vCPUs (AMD EPYC).", "pydefect, finite-size charge corrections, 24 runs: 2 to 7 s each on 4 vCPUs, summing to 63 s.", "Its runs, timed or not, include those on the perfect crystal, and the semilocal search for the defect's structures."]}}